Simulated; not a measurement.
{"formula": "Ba3LaIrO6", "space_group": "R-3c", "property": "relaxed structure and formation energy", "method": {"name": "r²SCAN", "program": "dft", "known_error": "On oxides and halides in our tests, it missed measured formation enthalpies by 0.07 eV per atom and volumes by 1% on average. Its competing phases and elements may have used one too. Put on one zero, their energies agreed within 0.13 meV per atom in nine of ten, but about one magnetic run in fifty ended in another state."}, "notes": ["A learned potential took the relaxation's first steps, and DFT finished it. No distortion of lower symmetry was looked for, except any that an order of spins or orbitals brings, so the crystal may be unstable against one.", "The values with spin–orbit coupling rest on a further run, with no atom moved. All the others leave it out.", "The hull is built from a list of measured and predicted phases of these elements, in the same method. Most of those were relaxed by a learned potential and then loosely by DFT, which in a few left the potential's cell as it was.", "In our tests the cohesive energies of 22 transition metals missed by 0.4 eV per atom on average, and a compound carries its elements' errors in proportion.", "The formation energy is relative to bcc Ba, double hcp La, fcc Ir and O₂ molecules.", "Our list of phases has no other structure of this formula, so none was compared.", "In our tests on compounds of Rh, Ir, Pd, Pt or Au with oxygen or a halogen, the gap in r²SCAN was typically 30 to 50% narrower than HSE06's, which may itself be too wide.", "With spin–orbit coupling a gap in r²SCAN is usually too narrow, so it needn't be nearer the real one than the gap without."], "structure": {"cell": {"a": 10.362, "c": 11.957}, "sites": [["Ba", "18e", 0.3686, 0, 0.25], ["La", "6a", 0, 0, 0.25], ["Ir", "6b", 0, 0, 0], ["O", "36f", 0.0203, 0.174, 0.3932]], "relaxed_in": "r²SCAN", "before_relaxation": {"source": "a guess, made by putting other elements into another crystal's structure, and relaxing or resizing it with learned potentials", "space_group": "R-3c", "cell": {"a": 10.335, "c": 11.973}, "sites": [["Ba", "18e", 0.3682, 0, 0.25], ["La", "6a", 0, 0, 0.25], ["Ir", "6b", 0, 0, 0], ["O", "36f", 0.0193, 0.1743, 0.3925]]}}, "values": {"formation_energy_eV_per_atom": -2.632, "energy_above_hull_meV_per_atom": 0, "cohesive_energy_eV_per_atom": 5.74, "band_gap_eV": 1.88, "gap_is_direct": false, "least_direct_gap_eV": 2.1, "density_g_per_cm3": 7.52, "volume_Å3_per_atom": 16.84, "magnetic_order": "none", "formation_energy_with_spin_orbit_eV_per_atom": -2.638, "band_gap_with_spin_orbit_eV": 1.76, "least_direct_gap_with_spin_orbit_eV": 1.87, "dimensions_of_bonding": 3, "is_polar": false, "nearest_neighbours_Å": {"Ir–O": 2.13, "La–O": 2.42, "Ba–O": 2.73}, "neighbours": {"Ba": "8 O at 2.73 to 2.88 Å", "La": "6 O at 2.42 Å [distorted LaO₆ trigonal prism]", "Ir": "6 O at 2.13 Å [IrO₆ octahedron]", "O": "1 Ir at 2.13 Å, 1 La at 2.42 Å and 4 Ba at 2.73 to 2.88 Å"}, "shortest_distances_of_other_pairs_Å": {"La–Ir": 2.99, "Ba–Ir": 3.43, "Ba–La": 3.82, "Ba–Ba": 3.84}, "lowest_mixture_of_other_formulas": [{"formula": "Ba4IrO6", "space_group": "R-3c", "share_of_atoms": 0.571, "formation_energy_eV_per_atom": -2.383, "structure_is_from": "the Materials Project"}, {"formula": "BaLa2O4", "space_group": "Pnma", "share_of_atoms": 0.273, "formation_energy_eV_per_atom": -3.432, "structure_is_from": "the Materials Project"}, {"formula": "Ba2LaIrO6", "space_group": "R-3", "share_of_atoms": 0.13, "formation_energy_eV_per_atom": -2.533, "structure_is_from": "the Materials Project"}, {"formula": "Ir", "share_of_atoms": 0.026}], "energy_above_that_mixture_meV_per_atom": -6}, "notes_on_the_results": {"notes": ["Through its 8 O, Ba shares faces with 4 Ba and 2 Ir, edges with 4 Ba and 3 La, and corners with 4 Ba, 2 La and 2 Ir. Through its 6 O, La shares faces with 2 Ir, edges with 9 Ba, and corners with 6 Ba. Through its 6 O, Ir shares faces with 6 Ba and 2 La, and corners with 6 Ba.", "The relaxed crystal is itself among the listed phases, one built by analogy with a form of NaBa₃IrO₆.", "No moments survive from a start with parallel spins.", "The band gap is indirect, from the zone-boundary point k = (0.5, 0.5, 0) to Γ. The least direct gap lies at a point near k = (0.21, 0.21, 0). Here k is in the reciprocal axes of the conventional cell."]}, "run_times": {"relaxation_and_ground_state": ["The learned potential PET-MAD, first guess at the structure, which DFT may not use (22 atoms): 10 s on 4 vCPUs (AMD EPYC).", "r²SCAN single point, 3 runs (22 atoms): from 13 s (3×3×3 k-mesh) to 23 s (112 k-points) on 4 vCPUs (AMD EPYC), summing to 53 s.", "r²SCAN relaxation (22 atoms, 32 k-points, 5 steps): 8 s on 16 vCPUs (AMD EPYC).", "r²SCAN single point with band energies, 2 runs (22 atoms, 32 k-points): 11 s (bands at 42 k-points) and 16 s (bands at 29 k-points) on 16 vCPUs (AMD EPYC).", "r²SCAN single point with band energies, 2 runs (22 atoms, 32 k-points, bands at 15 k-points): 21 to 22 s each on 4 vCPUs (AMD EPYC).", "r²SCAN+SOC single point with band energies, 2 runs (22 atoms, 3×3×3 k-mesh): 18 s (bands at 10 k-points) and 20 s (with a search for the band edges over many further k-points) on 16 vCPUs (AMD EPYC).", "Together these used 27 vCPU-minutes."]}}